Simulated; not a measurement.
{"formula": "Y2Fe", "space_group": "C2/m", "property": "magnetic ground state among collinear orders", "method": {"name": "r²SCAN", "program": "dft", "known_error": "On metals of V to Ni other than oxides and halides in our tests, it told rightly whether a magnet has a net moment or is an antiferromagnet in 82 of 96, made strong magnets' net moments 14% too large on average, and gave moments to 13 of 22 that have no magnetic order. Its competing phases and elements may have used any of our builds. Put on one zero, their energies agreed within 0.13 meV per atom in nine of ten, but about one magnetic run in fifty ended in another state."}, "notes": ["The moments are spins alone, and a site's is that within a sphere whose radius is about 0.4 of its atom's shortest bond.", "A label such as Y1 counts that element's sites, in the structure's order.", "r²SCAN puts the magnetic metals Cr, Fe and Co too low in energy beside many of their compounds, so one that has been made can seem unstable, most of all where that element is among its competing phases.", "Plain r²SCAN's moments in the antiferromagnetic metals that we tested were about right where the measured ones are large, but 1 to 2 μB too high where those are about 2 μB or less. Plain r²SCAN also gives moments, small or large, to many metals that have no magnetic order."], "caution": "Some of these results are doubtful; see the notes after them.", "values": {"magnetic_order": "antiferromagnetic", "kind_of_order_is_decided_in_this_method": true, "net_moment_μB_per_formula_unit": 0.0, "site_moments_μB": {"Y1": [0.33, -0.33], "Y2": [0.08, -0.08], "Fe": [2.48, -2.48]}, "list_of_orders": [{"order": "the ground state's order (spins opposed in none of the Fe–Fe pairs at 2.32 Å, none at 3.84 Å, all at 4.98 Å and none at 5.81 Å)", "energy_meV_per_magnetic_atom": -60}, {"order": "spins opposed in none of the Fe–Fe pairs at 2.32 Å, none at 3.84 Å, all at 4.98 Å and all at 5.81 Å", "energy_meV_per_magnetic_atom": -32}, {"order": "spins opposed in none of the Fe–Fe pairs at 2.32 Å, none at 3.84 Å, none at 4.98 Å and all at 5.81 Å", "energy_meV_per_magnetic_atom": -4.5}, {"order": "parallel spins", "energy_meV_per_magnetic_atom": 0}, {"order": "spins opposed in all of the Fe–Fe pairs at 2.32 Å, none at 3.84 Å, all at 4.98 Å and all at 5.81 Å", "energy_meV_per_magnetic_atom": 213}]}, "structure": {"cell": {"a": 12.326, "b": 3.807, "c": 8.263, "beta": 126.61}, "sites": [["Y", "4i", 0.0809, 0, 0.3683], ["Y", "4i", 0.3246, 0, 0.9126], ["Fe", "4i", 0.3943, 0, 0.3406]], "relaxed_in": "r²SCAN", "starting_structure": "a calculated one from the Alexandria database"}, "ground_state": {"method": "r²SCAN", "program": "dft", "energy_above_hull_meV_per_atom": 98}, "notes_on_the_results": {"notes": ["By their coarse meshes of k-points, the list's energies can be several meV off.", "Spins are parallel out to 4.48 Å, and opposed in all of the Fe–Fe pairs at 4.91 Å and in none at 5.87 Å. The spins form (001) layers 2.1 to 4.5 Å apart, two up and two down.", "This is the lowest state found from 22 collinear starts. The list's distances and energies, per Fe, are from rougher runs with fewer k-points, on the structure relaxed from parallel spins. With the two compared states relaxed and with the full k-points, this state lies 66 meV per Fe below parallel spins. The list leaves out further states, from +90 up."]}}